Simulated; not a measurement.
{"step": "CH3CH(CH3)OH* → CH3C(CH3)OH* + H*", "covered_by": "Cl*, 6 in the cell, or 6.0 a nm²", "face": "Rh(111)", "about": "Part of a network of reactions for the thermal atomic layer deposition of Rh on itself. The slab was cut from the crystal at rev-vdW-DF2's lattice (a = 3.811 Å), and is 6.6 Å thick, with its lowest 50% of atoms held. In rev-vdW-DF2's tests of this slab with Cl, CO and an adatom, a finer k-mesh than the energies' moved an energy of adsorption by up to 0.01 eV (0.6%), a wider cell (where the site was the same) by 0.04 eV (2.1%), and more held layers by 0.06 eV (3.0%), where the percentages are of those energies' mean size. The clean slab has no moment in rev-vdW-DF2, but r²SCAN+rVV10 has a magnetic state that is 3 meV an atom lower, which isn't used.", "method": "Plane-wave PAW DFT in our DFT code. rev-vdW-DF2 made the structures and vibrations, from starts that learned potentials proposed, and r²SCAN+rVV10, optB88-vdW and RPBE are single points on those structures. optB88-vdW is close kin to rev-vdW-DF2, so their agreement shows little. RPBE has no dispersion, so it binds large fragments too weakly, to the slab and to each other. A star marks what is adsorbed. Energies are electronic, with no zero-point energy unless they say so. PET-MAD ran with D3 dispersion. The slab is Rh64, with its lowest 32 atoms held, in a cell of 1.01 nm² by 25 Å, with a dipole correction. Its k-mesh is 2×2 shifted for structures and 3×3 shifted for energies, which are extrapolated from a Gaussian smearing of 0.2 eV. Each energy had a search for lower electronic states. rev-vdW-DF2's also tested for a magnet, and the other methods have spin only where it found one. In a bond or a structure the slab's atoms are marked (s) and the layer's (l), and z is from the slab's highest atom under the layer alone. Atoms count as bonded within 1.22 times the sum of their covalent radii plus 0.1 Å, and hollows of different stacking aren't told apart. Wavenumbers are with the slab held still, so by the reduced mass the stretch of a bond to one of its atoms is too low, by up to about half where that atom is much the lighter. The layer is held still too, so the stretch of a heavy atom's bond to one of its light atoms can be several times too low. The layer's copies are spectators, and whatever the equation names is added to them. Every structure has that same count, which stay whole on the slab but are arranged anew, and its energy is taken against the layer alone, as its own search arranged it, which needn't be the lowest way. What is added can squeeze the spectators into the rest of a small cell, which can cost more than on a wide face at this coverage. Only a metal atom that is added, bare or in a complex, may bond to spectators, and not if one of its ligands is their like. Any other bond to one counts as another species, and so as another step. Whether such a layer would form, or last at a process's temperature, isn't tested here. Each reactant and product is at its lowest found, in a cell of its own with the whole layer.", "the_layer_alone_in_rev-vdW-DF2": {"copies_by_their_bonds": {"Cl to 3 Rh": 4, "Cl to 2 Rh": 2}}, "search": "The learned potential PET-MAD began 18 scans and 40 guesses with the bonds half made, tried tops in 64 further arrangements of the spectators, and refined the lowest. DFT tried 3 of its lowest paths, and a lower one may exist. Moves between sites, of the spectators too, are taken to be faster than the step.", "known_errors": ["Against 15 barriers of small molecules on Ru, Rh, Ir and NiAl, derived from measurements (three are those of functionals that match molecular beams, one of them RPBE), the mean absolute error was 0.41 eV (46% of the mean size) in rev-vdW-DF2, 0.50 (55%) in r²SCAN+rVV10, 0.35 (39%) in optB88-vdW and 0.16 (18%) in RPBE. On average rev-vdW-DF2 put the 7 from the gas 0.56 eV (77%) too low, the 5 splittings on the surface 0.29 eV (31%) too low and the 3 recombinations 0.28 eV (22%) too high. In rev-vdW-DF2, 29 differences between them of over 0.2 eV (0.87 on average) were 58% off, and 86% had the right sign. So rev-vdW-DF2 missed our pass mark (0.2 eV and 25%, with differences under 50% off and 85% right in sign). RPBE met it. Trends between faces are barely tested. No measured case had a halogen, a precursor or a large ligand, or was on Mo or a silicide.", "That check is of clean faces. Among spectators only two values were checked, water's binding among O on Ru and CO's barrier to burning among O on Rh (with 0.44 of a layer, against the measured 0.5), and the mean absolute error was 0.18 eV (20% of the mean size) in rev-vdW-DF2, 0.33 (37%) in r²SCAN+rVV10, 0.18 (21%) in optB88-vdW and 0.27 (30%) in RPBE. These are too few for a pass.", "A lower arrangement may exist. A fragment that is no step's reactant has seldom had such a start.", "Of 161 random states and tops on covered faces, a search twice as long from another seed found one lower by over 0.1 eV for 29 (18%), by 1.12 eV at most, and only a higher one for 25. It found one for 1 of the 2 that had none.", "In 14 random cases with no spin in the narrower cells, VASP's r²SCAN+rVV10 gave the saddles' heights over their two ends within 0.008 eV of this program's on average (1.0% of their mean size), and 0.04 eV at worst."], "outcome": "The top is a saddle that was converged on DFT's forces, with a negative curvature along its mode. DFT relaxations from its two sides gave the structures before and after it. Those could stop at 0.05 eV/Å, so either may be a shelf and no true minimum.", "top_above_the_reactants_eV": {"covered": {"rev-vdW-DF2": 1.02, "r²SCAN+rVV10": 1.17, "optB88-vdW": 1.07, "RPBE": 1.15, "range": "0.15 eV, 14% of their mean size (0.15 eV without RPBE)"}, "clean": {"rev-vdW-DF2": 0.79, "r²SCAN+rVV10": 0.76, "optB88-vdW": 0.88, "RPBE": 1.1}}, "top_above_the_free_molecule_eV": {"covered": {"rev-vdW-DF2": 0.17, "r²SCAN+rVV10": 0.07, "optB88-vdW": 0.06, "RPBE": 1.34, "range": "1.28 eV, 312% of their mean size (0.11 eV without RPBE)", "signs": "agree"}, "clean": {"rev-vdW-DF2": -0.04, "r²SCAN+rVV10": -0.27, "optB88-vdW": -0.02, "RPBE": 1.16}}, "rates": {"about": "By transition-state theory, at kT/h over the highest in free energy of the top and the two sides, with no tunnelling, diffusion or count of equivalent paths. Where two fragments meet, a constant is per site, and is to be multiplied by both coverages. The adsorbate's atoms vibrate harmonically on a rigid slab, with imaginary modes and those under 50 cm⁻¹ raised to that, which understates the entropy of what is loosely bound. They leave out the layer's own vibrations and the entropy of its arrangements. The products apart have no energy here, so no rise to them is counted.", "°C": [200, 300, 400], "forward": {"rev-vdW-DF2_zero_point_change_to_the_top_eV": -0.2, "rev-vdW-DF2_prefactor_over_the_top_at_300_°C_per_s": "1.8e+12", "log10_rate_constant_per_s": {"rev-vdW-DF2": [3.5, 5.1, 6.2], "r²SCAN+rVV10": [1.9, 3.7, 5.1], "optB88-vdW": [3.0, 4.6, 5.8], "RPBE": [2.1, 3.9, 5.2], "range": [1.6, 1.4, 1.1], "range_without_RPBE": [1.6, 1.4, 1.1]}}, "from_the_gas": {"about": "Of an ideal gas that is trapped at every collision, and then either leaves or takes this step, on 15 sites a nm². It assumes a free way to where the path begins, which may be a ready hole in the layer, so the real chance may be orders of magnitude lower.", "collisions_per_site_and_s_at_10_Pa": [10000.0, 9500.0, 8700.0], "log10_chance_per_collision_if_the_way_in_is_free": {"rev-vdW-DF2": [-4.8, -4.6, -4.5], "r²SCAN+rVV10": [-3.8, -3.8, -3.8], "optB88-vdW": [-3.6, -3.7, -3.6], "RPBE": [-17.3, -15.0, -13.3], "range": [13.7, 11.3, 9.7], "range_without_RPBE": [1.2, 0.9, 0.9]}}}, "in_rev-vdW-DF2": {"apart": {"CH3CH(CH3)OH*": "O to 1 Rh", "H*": "H to 3 Rh"}, "along_the_path": {"before": {"eV_against_the_top_on_the_structures_mesh": -0.46, "parting_C5–H6_Å": 1.15, "bonded": "no bond to the slab"}, "top": {"eV_against_the_top_on_the_structures_mesh": 0.0, "parting_C5–H6_Å": 1.68, "bonded": "H to 2 Rh"}, "after": {"eV_against_the_top_on_the_structures_mesh": -0.27, "parting_C5–H6_Å": 2.73, "bonded": "H to 3 Rh"}}, "at_the_top": {"bonds_to_the_slab_Å": {"H6–Rh(s)": [1.91, 1.96]}, "own_bonds_Å": {"C1–C5": 1.5, "C5–C7": 1.5, "C5–O11": 1.32}, "bader_charge_e": 0.28, "bader_charges_e": {"C1": 0.03, "C5": 0.64, "C7": 0.01, "O11": -1.09}, "work_function_eV": {"the_layer_alone": 5.45, "with_it": 4.88}, "wavenumbers_cm-1": "682i 64 97 117 140 148 161 233 266 374 479 574 716 722 812 845 910 966 1025 1094 1161 1328 1341 1353 1379 1410 1419 1432 1451 2910 2915 2982 3013 3017 3062 3075", "to_the_nearest_spectators_Å": ["H12–Cl(l) 2.03", "H9–Cl(l) 2.61", "H8–Cl(l) 2.67"], "structure_Å": "C1 0.00 0.00 3.38; H2 0.05 -0.12 4.48; H3 -0.98 -0.36 3.04; H4 0.80 -0.61 2.94; C5 0.19 1.45 3.09; H6 0.25 1.43 1.41; C7 1.52 2.08 3.39; H8 1.54 3.14 3.11; H9 2.34 1.55 2.89; H10 1.67 2.00 4.48; O11 -0.88 2.18 3.36; H12 -0.72 3.16 3.16; Rh(s) -0.42 0.32 0.00; Rh(s) 0.87 2.63 -0.01; Cl(l) -0.44 5.01 2.38; Cl(l) 3.67 -0.44 1.84; Cl(l) 3.64 4.16 1.83"}}, "notes": ["In RPBE the reactant lies above the free molecule at this structure, so barriers and rates from that state mean little there."], "doubts": ["The barrier to getting through the layer from the gas has no estimate here, and may be what limits this step.", "Some of these results are doubtful; see the notes after them."], "notes_on_the_results": {"doubts": ["Past the top one product has yet to bond to the surface. DFT didn't follow the rest of the way, so the barrier may be too low."]}, "run_times": ["a search for a fragment's layers with the learned potential PET-MAD (80 atoms): 1,320 s on 16 vCPUs (AMD EPYC).", "anneals by molecular dynamics, and relaxations with a learned potential, and not DFT (70 atoms): 82 s on one shared H100.", "relaxations with a learned potential, and not DFT (70 atoms): 1 s on one shared H100.", "rev-vdW-DF2 relaxation of a slab in our DFT code, 4 runs (70 atoms): 43 to 54 s each on 16 vCPUs (AMD EPYC).", "rev-vdW-DF2 single point on a slab in our DFT code, with a search for lower electronic states, 4 runs (70 to 82 atoms): 23 to 325 s each on 16 vCPUs (AMD EPYC).", "a search for a fragment's poses with the learned potential PET-MAD (76 atoms): 473 s on 16 vCPUs (AMD EPYC).", "a search for a step's saddles with the learned potential PET-MAD, 2 runs (76 to 82 atoms): 1,093 to 2,002 s each on 16 vCPUs (AMD EPYC, Intel Xeon).", "a search for a fragment's poses among spectators with the learned potential PET-MAD (82 atoms): 489 s on 16 vCPUs (Intel Xeon).", "rev-vdW-DF2 search for a saddle and its ends in our DFT code, with the learned potential PET-MAD choosing the steps (82 atoms): 1,174 s on 16 vCPUs (Intel Xeon).", "r²SCAN+rVV10 single point on a slab in our DFT code, with a search for lower electronic states, 2 runs (70 to 82 atoms): 138 to 176 s each on 16 vCPUs (AMD EPYC).", "optB88-vdW single point on a slab in our DFT code, with a search for lower electronic states, 2 runs (70 to 82 atoms): 42 to 60 s each on 16 vCPUs (AMD EPYC).", "RPBE single point on a slab in our DFT code, with a search for lower electronic states, 2 runs (70 to 82 atoms): 34 to 44 s each on 16 vCPUs (AMD EPYC).", "rev-vdW-DF2 force constants of an adsorbate by finite differences in our DFT code, 2 runs (82 atoms): 1,814 to 1,843 s each on 16 vCPUs (Intel Xeon)."]}